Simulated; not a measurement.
{"material": "amorphous SiO₂/largely crystalline HfO₂ with an oxide layer of 75% Ta and 25% Sc", "family": "dipole layers between amorphous silica and largely crystalline hafnia", "design": {"dopant": "Sc", "codopant": "Ta", "share": 75}, "added_cations_1e14_per_cm2": {"Sc": 1.81, "Ta": 5.44}, "method": "Learned potentials made this structure. NEP89 quenched the two films, and PET-MAD relaxed them, and then, with every mass set to 25 u, melted the middle of the stack at 5000 K, held it at 3200 K for 4.5 ps, cooled it to 1400 K in 9 ps and then to 100 K, and relaxed it. r²SCAN at 500 eV (PAW, Γ point, dipole correction) then relaxed it for up to 12 steps, towards 0.12 eV/Å. Atoms tagged 0 stayed where the potentials put them, and those tagged 2 moved as one body. The undoped stacks' and crystalline oxides' values were calculated beforehand in the DFT code, with the same PAW files. A threshold shift is the vacuum step of a blank, which is the same stack with a layer of HfO₂, less this stack's.", "check_against_measurements": "This method missed its check: for six elements, differences between mean shifts were 0.32 V off, where 0.25 was allowed and predicting no change gives 0.44. That supports a large change's direction, and not its size. The other quantities are unchecked. Measured with Sc alone, in other stacks: −0.05 V for a whole film of its oxide, with fixed charge taken out (Adachi et al., ECS Transactions 11(4), 157, 2007).", "limits": "There is no silicon channel, gate metal or fixed charge, and the layer was put at the interface by hand. The potentials have no explicit long-range electrostatics. PET-MAD's energies favour large dipoles more than r²SCAN's do, so it probably exaggerates differences between layers. The slab's free faces can set its gap. The melt's height is fixed by an assumed volume for each oxide, which the added thickness mostly repeats.", "note": "This is one small glass. Its step scatters from glass to glass by 0.6 to 1.2 V, depending on the layer, so only the mean of many is a prediction. A state's shares are as the DFT code divides it among the atoms, and another division would give other shares.", "zero_of_the_shifts": "The blank only adds HfO₂ to HfO₂, which should shift nothing, yet its vacuum step lies 0.26 ± 0.05 V from that of the stack with no layer, for an unknown cause. So the zero of these shifts is unsure by about that much, and those from the blank were mostly more negative than the measured ones. This layer's mean shift is negative from the blank and positive from the stack with no layer, so the calculation doesn't show which way it moves a threshold.", "threshold_shift_of_all_cells_V": {"mean": -0.075, "standard_error": 0.071, "cells": 124, "mean_from_the_stack_with_no_layer": 0.193}, "r2SCAN": {"vacuum_step_hafnia_less_silica_eV": -1.268, "slab_gap_eV": 3.701, "highest_filled_state_shares": {"O": 0.94, "Si": 0.0, "Hf": 0.06, "Ta": 0.0, "Sc": 0.0}, "lowest_empty_state_shares": {"O": 0.33, "Si": 0.0, "Hf": 0.08, "Ta": 0.57, "Sc": 0.01}, "threshold_shift_V": 0.27, "largest_force_left_eV_per_angstrom": 0.081, "dopants": {"Sc": {"effective_coordination_number": 4.11, "oxygen_bond_angstrom": 2.012, "share_of_its_oxygens_on_Si": 0.12, "share_of_its_oxygens_on_Hf": 0.62}, "Ta": {"effective_coordination_number": 4.8, "oxygen_bond_angstrom": 1.924, "share_of_its_oxygens_on_Si": 0.12, "share_of_its_oxygens_on_Hf": 0.69}}, "Si_O_Si_bridges": 44, "oxygens_on_one_Si": 8, "O_O_bonds": 0}, "structure_from_the_learned_potentials": {"cell_angstrom": [10.5, 10.5, 30.0], "elements": "O O Si Si Si Si O Si O O O Si O O O O O O O O Si Si Si Si O O O O O O O Si O O O O O O Si O Si O O O Si Si Si Si O O Si Si Si O O O Si O O O O O O Si Si Si O O O O O O Hf O O O Hf O Hf O O Hf Hf O Hf O O O O Hf O Hf Hf O O O O O O O O O O O O O O O O Hf O O Hf Hf O Hf O O O O Hf Hf Hf O Hf Hf Hf Hf O O O O O O Hf O O O O Hf Hf O O Hf Ta Sc Ta O Ta O O Sc Ta O Ta O O O O O O O O O O O O Ta O O", "tags": "01000011111001110101001001000010001001101101101111101111101100010011000011211122222122212221112211222121211111121222211212121221121122211211212111111111111111111111111111", "positions_angstrom": [[1.488, 1.186, 7.172], [3.686, 1.378, 10.263], [5.208, 3.607, 6.516], [2.001, 6.512, 8.737], [0.108, 1.765, 7.866], [2.524, 10.424, 6.946], [9.326, 3.422, 11.315], [8.719, 0.661, 12.337], [3.665, 2.933, 12.454], [2.615, 0.53, 12.534], [6.461, 4.989, 15.739], [10.142, 4.735, 8.166], [2.964, 9.984, 8.464], [9.303, 8.294, 10.694], [4.593, 9.356, 10.176], [9.075, 9.84, 13.148], [0.076, 7.246, 5.372], [9.289, 8.053, 20.839], [6.92, 10.474, 6.384], [5.068, 0.454, 15.73], [5.449, 0.636, 6.718], [6.545, 5.991, 6.657], [4.458, 5.71, 11.837], [3.738, 6.014, 6.38], [5.057, 3.62, 8.132], [6.781, 4.04, 10.246], [7.717, 6.801, 5.901], [5.443, 2.107, 6.039], [2.614, 6.814, 5.548], [1.752, 9.341, 6.014], [2.226, 7.146, 10.172], [5.653, 4.68, 9.195], [9.348, 0.839, 7.357], [1.266, 7.563, 7.74], [6.897, 8.726, 11.054], [9.539, 5.99, 7.345], [3.376, 6.123, 7.966], [2.358, 8.439, 12.395], [8.311, 4.448, 10.576], [9.103, 8.836, 6.487], [3.208, 9.626, 13.113], [0.004, 1.742, 9.479], [10.342, 3.314, 7.386], [10.184, 1.31, 12.188], [5.496, 5.72, 14.711], [9.23, 7.217, 6.301], [2.874, 1.844, 11.595], [5.352, 8.724, 11.422], [4.547, 5.062, 10.345], [8.943, 4.475, 9.131], [0.001, 2.336, 10.993], [4.172, 0.146, 9.343], [1.925, 7.03, 11.758], [5.679, 7.303, 14.655], [8.397, 5.87, 11.326], [0.376, 6.677, 12.012], [9.315, 7.104, 11.836], [7.96, 9.428, 8.581], [1.549, 2.701, 11.204], [8.279, 0.33, 10.8], [6.523, 4.466, 6.09], [3.907, 4.44, 5.953], [3.986, 0.092, 6.198], [8.128, 9.328, 10.199], [1.427, 7.761, 6.124], [8.323, 10.082, 7.155], [5.24, 5.097, 13.162], [2.883, 5.806, 12.304], [5.176, 6.732, 6.19], [1.083, 5.178, 8.776], [6.45, 5.825, 8.308], [5.37, 0.556, 8.337], [7.624, 6.733, 20.464], [4.411, 8.655, 19.875], [7.491, 4.23, 22.806], [2.151, 10.403, 17.268], [4.995, 8.882, 15.667], [9.17, 0.311, 20.916], [7.492, 8.011, 24.185], [0.496, 6.764, 22.603], [3.992, 4.236, 22.815], [5.742, 5.347, 23.089], [3.99, 8.014, 24.19], [5.745, 5.978, 20.803], [5.742, 0.103, 23.097], [0.492, 4.235, 22.815], [9.241, 1.465, 24.577], [2.176, 2.784, 20.601], [2.241, 1.47, 24.585], [3.991, 2.766, 24.209], [5.742, 1.467, 24.575], [0.574, 1.594, 20.483], [9.018, 9.495, 19.314], [0.41, 0.013, 18.972], [2.242, 9.162, 24.621], [2.242, 3.915, 24.628], [2.069, 0.163, 20.922], [9.221, 5.444, 20.941], [9.238, 3.91, 24.627], [0.494, 9.489, 22.805], [3.984, 1.517, 22.622], [10.475, 1.682, 16.086], [2.24, 6.72, 24.568], [7.148, 8.473, 19.65], [7.49, 1.512, 22.62], [0.027, 9.348, 15.265], [7.448, 3.224, 19.083], [2.153, 4.163, 17.267], [0.464, 5.461, 19.06], [3.409, 3.534, 14.278], [4.194, 0.434, 18.741], [3.98, 6.765, 22.604], [7.576, 1.678, 20.526], [0.494, 8.012, 24.19], [5.744, 9.158, 24.617], [2.242, 0.108, 23.102], [7.492, 9.485, 22.798], [2.045, 7.943, 19.962], [8.738, 7.402, 13.334], [3.99, 9.489, 22.805], [3.89, 6.807, 20.456], [0.491, 2.765, 24.209], [2.081, 4.214, 19.345], [9.243, 6.715, 24.557], [0.404, 6.932, 20.488], [9.242, 5.346, 23.089], [2.241, 5.352, 23.094], [2.921, 6.168, 16.859], [5.967, 0.412, 20.933], [5.745, 3.912, 24.627], [5.938, 9.211, 17.443], [5.239, 2.691, 14.588], [5.74, 6.718, 24.555], [0.493, 1.517, 22.622], [7.492, 2.763, 24.205], [2.216, 5.585, 20.973], [7.489, 0.443, 18.94], [9.24, 9.156, 24.615], [8.285, 5.88, 18.605], [9.288, 4.088, 19.259], [9.243, 0.102, 23.098], [2.549, 2.273, 15.569], [7.49, 6.759, 22.601], [2.564, 9.78, 19.259], [9.781, 6.47, 17.273], [3.798, 1.404, 16.92], [8.748, 8.772, 14.663], [1.289, 4.179, 14.572], [6.526, 1.352, 14.811], [3.26, 9.371, 14.677], [0.418, 2.875, 18.765], [6.511, 3.599, 17.193], [0.81, 3.422, 16.142], [9.089, 9.888, 17.292], [0.27, 10.469, 16.767], [3.542, 5.695, 18.77], [3.769, 7.873, 16.889], [7.566, 1.44, 13.175], [7.142, 9.748, 14.941], [4.765, 2.961, 17.538], [4.99, 7.2, 11.655], [3.911, 5.35, 15.263], [1.021, 6.595, 16.517], [9.791, 4.456, 16.902], [8.738, 7.318, 16.028], [4.836, 9.583, 12.704], [10.17, 7.847, 18.545], [5.794, 9.893, 19.149], [9.346, 2.786, 20.789], [7.462, 2.132, 16.138]]}, "structure_after_r2SCAN": {"cell_angstrom": [10.5, 10.5, 30.0], "elements": "O O Si Si Si Si O Si O O O Si O O O O O O O O Si Si Si Si O O O O O O O Si O O O O O O Si O Si O O O Si Si Si Si O O Si Si Si O O O Si O O O O O O Si Si Si O O O O O O Hf O O O Hf O Hf O O Hf Hf O Hf O O O O Hf O Hf Hf O O O O O O O O O O O O O O O O Hf O O Hf Hf O Hf O O O O Hf Hf Hf O Hf Hf Hf Hf O O O O O O Hf O O O O Hf Hf O O Hf Ta Sc Ta O Ta O O Sc Ta O Ta O O O O O O O O O O O O Ta O O", "tags": "01000011111001110101001001000010001001101101101111101111101100010011000011211122222122212221112211222121211111121222211212121221121122211211212111111111111111111111111111", "positions_angstrom": [[1.488, 1.186, 7.172], [3.693, 1.392, 10.237], [5.208, 3.607, 6.516], [2.001, 6.512, 8.737], [0.108, 1.765, 7.866], [2.524, 10.424, 6.946], [9.314, 3.319, 11.298], [8.91, 0.547, 12.348], [3.736, 2.964, 12.394], [2.693, 0.567, 12.548], [6.642, 4.901, 15.642], [10.142, 4.735, 8.166], [2.964, 9.984, 8.464], [9.29, 8.159, 10.651], [4.585, 9.369, 10.202], [9.307, 9.742, 13.165], [0.076, 7.246, 5.372], [9.449, 7.897, 20.788], [6.92, 10.474, 6.384], [5.221, 0.364, 15.719], [5.449, 0.636, 6.718], [6.545, 5.991, 6.657], [4.507, 5.721, 11.83], [3.738, 6.014, 6.38], [5.057, 3.62, 8.132], [6.781, 4.01, 10.227], [7.717, 6.801, 5.901], [5.443, 2.107, 6.039], [2.614, 6.814, 5.548], [1.752, 9.341, 6.014], [2.234, 7.151, 10.169], [5.653, 4.68, 9.195], [9.348, 0.839, 7.357], [1.266, 7.563, 7.74], [6.925, 8.809, 11.066], [9.539, 5.99, 7.345], [3.376, 6.123, 7.966], [2.383, 8.475, 12.38], [8.314, 4.379, 10.586], [9.103, 8.836, 6.487], [3.245, 9.64, 13.12], [0.059, 1.723, 9.476], [10.342, 3.314, 7.386], [10.331, 1.282, 12.208], [5.634, 5.64, 14.665], [9.23, 7.217, 6.301], [2.913, 1.869, 11.576], [5.384, 8.737, 11.425], [4.556, 5.079, 10.336], [8.962, 4.488, 9.154], [0.054, 2.308, 10.99], [4.172, 0.146, 9.343], [1.962, 7.051, 11.761], [5.772, 7.229, 14.633], [8.432, 5.766, 11.39], [0.42, 6.666, 12.032], [9.343, 7.023, 11.843], [7.96, 9.428, 8.581], [1.591, 2.732, 11.191], [8.503, 0.242, 10.8], [6.523, 4.466, 6.09], [3.907, 4.44, 5.953], [3.986, 0.092, 6.198], [8.187, 9.28, 10.185], [1.427, 7.761, 6.124], [8.323, 10.082, 7.155], [5.322, 5.066, 13.114], [2.947, 5.859, 12.316], [5.176, 6.732, 6.19], [1.083, 5.178, 8.776], [6.45, 5.825, 8.308], [5.37, 0.556, 8.337], [7.791, 6.576, 20.412], [4.585, 8.491, 19.81], [7.662, 4.07, 22.762], [2.343, 10.271, 17.262], [5.055, 8.801, 15.622], [9.331, 0.149, 20.87], [7.663, 7.851, 24.141], [0.667, 6.604, 22.56], [4.162, 4.075, 22.772], [5.913, 5.186, 23.046], [4.16, 7.854, 24.147], [5.914, 5.834, 20.76], [5.913, -0.058, 23.054], [0.662, 4.074, 22.772], [9.412, 1.305, 24.534], [2.342, 2.628, 20.571], [2.411, 1.31, 24.541], [4.162, 2.606, 24.165], [5.912, 1.307, 24.532], [0.75, 1.434, 20.436], [9.191, 9.34, 19.262], [0.577, -0.147, 18.932], [2.412, 9.002, 24.578], [2.412, 3.754, 24.585], [2.244, 0.0, 20.882], [9.39, 5.291, 20.9], [9.409, 3.75, 24.583], [0.665, 9.328, 22.762], [4.155, 1.356, 22.578], [10.658, 1.525, 16.057], [2.411, 6.559, 24.525], [7.321, 8.302, 19.56], [7.661, 1.352, 22.576], [0.233, 9.193, 15.224], [7.632, 3.063, 19.036], [2.324, 4.011, 17.243], [0.636, 5.301, 19.028], [3.575, 3.429, 14.263], [4.378, 0.316, 18.734], [4.15, 6.604, 22.561], [7.749, 1.512, 20.482], [0.664, 7.852, 24.146], [5.914, 8.998, 24.573], [2.412, -0.052, 23.059], [7.662, 9.325, 22.755], [2.217, 7.79, 19.944], [8.752, 7.342, 13.331], [4.161, 9.329, 22.762], [4.057, 6.654, 20.426], [0.662, 2.605, 24.166], [2.26, 4.064, 19.316], [9.414, 6.555, 24.514], [0.574, 6.772, 20.449], [9.412, 5.186, 23.046], [2.412, 5.192, 23.05], [3.085, 6.026, 16.848], [6.15, 0.243, 20.886], [5.915, 3.752, 24.584], [6.043, 9.073, 17.378], [5.392, 2.566, 14.477], [5.91, 6.558, 24.512], [0.664, 1.357, 22.579], [7.662, 2.603, 24.162], [2.388, 5.426, 20.934], [7.663, 0.283, 18.883], [9.411, 8.995, 24.571], [8.443, 5.713, 18.562], [9.467, 3.919, 19.227], [9.414, -0.058, 23.055], [2.736, 2.149, 15.554], [7.661, 6.598, 22.558], [2.756, 9.624, 19.232], [9.95, 6.307, 17.237], [3.982, 1.321, 16.939], [8.902, 8.678, 14.678], [1.46, 4.048, 14.541], [6.68, 1.239, 14.777], [3.304, 9.376, 14.684], [0.599, 2.713, 18.732], [6.725, 3.531, 17.141], [0.99, 3.266, 16.103], [9.278, 9.727, 17.226], [0.478, 10.308, 16.719], [3.721, 5.555, 18.739], [3.858, 7.762, 16.832], [7.721, 1.303, 13.148], [7.306, 9.666, 14.913], [4.979, 2.894, 17.47], [5.076, 7.197, 11.64], [4.082, 5.223, 15.261], [1.19, 6.43, 16.494], [9.964, 4.296, 16.871], [8.923, 7.174, 15.992], [4.88, 9.563, 12.734], [10.345, 7.679, 18.511], [5.972, 9.732, 19.096], [9.522, 2.624, 20.752], [7.627, 2.059, 16.069]]}, "run_times": ["melt and quench of 2 cells with the learned potential PET-MAD, 64 runs (170 atoms): 2,195 to 5,505 s each on 4 vCPUs (AMD EPYC, Intel Xeon).", "r²SCAN relaxation, 126 runs (170 atoms): 146 to 971 s each on 16 vCPUs (AMD EPYC, Intel Xeon).", "HSE06 single point, 4 runs (170 atoms): 446 to 531 s each on 16 vCPUs (AMD EPYC)."]}